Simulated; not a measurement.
{"step": "WCl5* → WCl4* + Cl*", "face": "tetragonal WSi₂(112)", "about": "Part of a network of reactions for the thermal atomic layer deposition of WSi2 on itself. The slab was cut from the crystal at rev-vdW-DF2's lattice (a = 3.226, c = 7.858 Å), and is 8.4 Å thick, with its lowest 57% of atoms held and Si outermost. In rev-vdW-DF2 it had the lowest surface energy of 19 endings of 9 low-index faces that aren't polar, each in its smallest cell, at chemical potentials midway between those of the film's equilibria with its two neighbouring solids. In rev-vdW-DF2's tests of this slab with Cl, CO and an adatom, a finer k-mesh than the energies' moved an energy of adsorption by up to 0.005 eV (0.3%), a wider cell (where the site was the same) by 0.04 eV (2.4%), and more held layers by 0.09 eV (5.5%), where the percentages are of those energies' mean size. Its outer atoms shift off their symmetric places, in patterns that lie within 0.02 eV a cell of one another. The film is taken to be this form of the crystal, though it may grow in another, or be amorphous.", "method": "Plane-wave PAW DFT in our DFT code. rev-vdW-DF2 made the structures and vibrations, from starts that learned potentials proposed, and r²SCAN+rVV10, optB88-vdW and RPBE are single points on those structures. optB88-vdW is close kin to rev-vdW-DF2, so their agreement shows little, and RPBE has no dispersion, so it binds large fragments too weakly. A star marks what is adsorbed. Each fragment is alone in its cell on a clean face, where a film that grows is crowded and rough. Energies are electronic, with no zero-point energy unless they say so. The slab is W24Si60, with its lowest 48 atoms held, in a cell of 1.24 nm² by 25 Å, with a dipole correction. Its k-mesh is 2×2 shifted for structures and 3×3 for energies, which are extrapolated from a Gaussian smearing of 0.2 eV. Each energy had a search for lower electronic states. rev-vdW-DF2's also tested for a magnet, and the other methods have spin only where it found one. Wavenumbers are with the slab held still, so by the reduced mass the stretch of a bond to one of its atoms is too low, by up to about half where that atom is much the lighter. Reactants and products are each at their lowest found, and apart, from runs that aren't among those timed here. For a metal complex that any cycle doses, a whole silane, H2, O2, O3 and N2O, that is only among the forms in which it lands from the gas. Free molecules and solids were relaxed in rev-vdW-DF2 too, in cells and meshes of their own, and each method has one cutoff for them and the slab. Atoms count as bonded within 1.22 times the sum of their covalent radii plus 0.1 Å, and hollows of different stacking aren't told apart.", "search": "The learned potential PET-MAD began 18 scans and 40 guesses with the bonds half made, and refined the lowest, which it also tried at 24 other places. Another learned potential climbed from 32 copies of the lowest tops. DFT tried 3 of the lowest paths, and a lower one may exist. Moves between sites and conformers are taken to be faster than the step. One calculator jumped between all these structures, which is the likely cause of any warning on its trajectory's energy.", "known_errors": ["Against 15 barriers of small molecules on Ru, Rh, Ir and NiAl, derived from measurements (three are those of functionals that match molecular beams, one of them RPBE), the mean absolute error was 0.41 eV (46% of the mean size) in rev-vdW-DF2, 0.50 (55%) in r²SCAN+rVV10, 0.35 (39%) in optB88-vdW and 0.16 (18%) in RPBE. On average rev-vdW-DF2 put the 7 from the gas 0.56 eV (77%) too low, the 5 splittings on the surface 0.29 eV (31%) too low and the 3 recombinations 0.28 eV (22%) too high. In rev-vdW-DF2, 29 differences between them of over 0.2 eV (0.87 on average) were 58% off, and 86% had the right sign. So rev-vdW-DF2 missed our pass mark (0.2 eV and 25%, with differences under 50% off and 85% right in sign). RPBE met it. Trends between faces are barely tested. No measured case had a halogen, a precursor or a large ligand, or was on Mo or a silicide.", "In all 26 whole reactions that were checked against tabulated enthalpies (of metal halides, carbonyls and RuO₄), all four methods put the way from the gaseous precursor to the film too far uphill, by a mean 1.6 to 1.9 eV a molecule (47% to 57% of the mean size). Their spread doesn't show this error, and how it's shared among the steps is unknown.", "A random 162 steps were searched again on PET-MAD alone, about three times as hard and from another seed. In rev-vdW-DF2 its top was over 0.1 eV lower (about 14% of a typical barrier) in 24, and that much higher in 11. Only 10 of the lower ones were converged saddles that lead to the products, and those were at most 0.5 eV lower.", "As a test of the program alone, VASP made r²SCAN+rVV10 single points on the same structures for 1099 steps of smaller fragments without spin. Its barriers differed from our DFT code's by a mean 0.004 eV (0.6% of their mean size), and by at most 0.03."], "outcome": "The top is a saddle that was converged on DFT's forces, with a negative curvature along its mode. DFT relaxations from its two sides gave the structures before and after it. Those could stop at 0.05 eV/Å, so either may be a shelf and no true minimum.", "top_above_the_reactants_eV": {"rev-vdW-DF2": 0.1, "r²SCAN+rVV10": 0.07, "optB88-vdW": 0.08, "RPBE": -0.04, "range": "0.14 eV, of values near zero (0.03 eV without RPBE)"}, "top_above_the_free_molecule_eV": {"rev-vdW-DF2": -2.8, "r²SCAN+rVV10": -3.12, "optB88-vdW": -2.8, "RPBE": -1.35, "range": "1.77 eV, 70% of their mean size (0.32 eV without RPBE)", "signs": "agree"}, "rates": {"about": "By transition-state theory, at kT/h over the highest in free energy of the top and the two sides, with no tunnelling, diffusion or count of equivalent paths. Where two fragments meet, a constant is per site, and is to be multiplied by both coverages. The adsorbate's atoms vibrate harmonically on a rigid slab, with imaginary modes and those under 50 cm⁻¹ raised to that, which understates the entropy of what is loosely bound.", "°C": [200, 300, 400], "forward": {"rev-vdW-DF2_zero_point_change_to_the_top_eV": -0.01, "rev-vdW-DF2_prefactor_over_the_top_at_300_°C_per_s": "6.5e+12", "log10_rate_constant_per_s": {"rev-vdW-DF2": [11.9, 12.1, 12.2], "r²SCAN+rVV10": [12.1, 12.3, 12.4], "optB88-vdW": [12.0, 12.2, 12.3], "RPBE": [13.0, 13.1, 13.1], "range": [1.1, 1.0, 0.9], "range_without_RPBE": [0.2, 0.2, 0.2]}}, "from_the_gas": {"about": "Of an ideal gas that is trapped at every collision, and then either leaves or takes this step, on 15 sites a nm².", "collisions_per_site_and_s_at_10_Pa": [4200.0, 3900.0, 3600.0], "log10_chance_per_collision": {"rev-vdW-DF2": [0.0, 0.0, 0.0], "r²SCAN+rVV10": [0.0, 0.0, 0.0], "optB88-vdW": [0.0, 0.0, 0.0], "RPBE": [0.0, 0.0, 0.0], "range": [0.0, 0.0, 0.0], "range_without_RPBE": [0.0, 0.0, 0.0]}}}, "in_rev-vdW-DF2": {"apart": {"WCl5*": "W to 2 Si and 1 W; Cl to 1 Si (×4)", "Cl*": "Cl to 1 Si"}, "along_the_path": {"before": {"eV_against_the_top_on_the_structures_mesh": -0.09, "parting_W1–Cl2_Å": 2.6, "bonded": "W to 2 Si and 1 W; Cl to 1 Si (×4)"}, "top": {"eV_against_the_top_on_the_structures_mesh": 0.0, "parting_W1–Cl2_Å": 3.26, "bonded": "W to 2 Si and 1 W; Cl to 1 Si (×4)"}, "after": {"eV_against_the_top_on_the_structures_mesh": -1.58, "parting_W1–Cl2_Å": 5.56, "bonded": "W to 3 Si and 1 W; Cl to 1 Si (×3)"}}, "at_the_top": {"bonds_to_the_slab_Å": {"W1–Si(s)": [2.46, 2.58], "W1–W(s)": [3.21], "Cl2–Si(s)": [2.15], "Cl3–Si(s)": [2.36], "Cl5–Si(s)": [2.19], "Cl6–Si(s)": [2.52]}, "own_bonds_Å": {"W1–Cl3": 2.42, "W1–Cl4": 2.36, "W1–Cl5": 2.65, "W1–Cl6": 2.46}, "bader_charge_e": -1.72, "bader_charges_e": {"W1": 1.21, "Cl2": -0.7, "Cl3": -0.54, "Cl4": -0.51, "Cl5": -0.66, "Cl6": -0.53}, "work_function_eV": {"clean": 4.63, "with_it": 5.44}, "d_band_centre_of_the_bonded_atoms_when_clean_eV": -0.31, "moment_of_the_cell_μB": 0.92, "largest_move_of_a_slab_atom_Å": 0.35, "wavenumbers_cm-1": "54i 49 63 67 74 87 103 107 127 142 154 175 194 242 280 292 294 325", "structure_Å": "W1 0.00 0.00 1.67; Cl2 -3.23 -0.03 2.11; Cl3 2.30 -0.33 2.36; Cl4 -0.44 -0.10 3.99; Cl5 -0.66 -2.53 2.12; Cl6 -0.25 2.40 2.14; W(s) 0.39 -1.35 -1.22; Si(s) -0.59 0.97 -0.51; Si(s) 2.02 0.30 0.10; Si(s) -3.94 0.07 0.08; Si(s) -0.90 -3.09 0.02; Si(s) -1.12 3.44 0.01"}}, "notes": ["WCl4* has no energy, as it relaxed to WCl2* + 2 Cl*.", "Past the top further bonds part, to give WCl2* + 3 Cl*, so the path doesn't end at the equation's products, and any backward rate follows only from detailed balance.", "In RPBE the top lies below the reactants or the products, so the barrier is only the rise to the higher of those."], "run_times": ["a search for a fragment's poses with the learned potential PET-MAD (90 atoms): 1,185 s on 16 vCPUs (AMD EPYC).", "a search for a step's saddles with the learned potential PET-MAD (90 atoms): 1,359 s on 16 vCPUs (AMD EPYC).", "rev-vdW-DF2 search for a saddle and its ends in our DFT code, with the learned potential PET-MAD choosing the steps, 2 runs (90 atoms): 657 to 2,094 s each on 16 vCPUs (AMD EPYC).", "rev-vdW-DF2 relaxation of a slab in our DFT code (84 atoms): 26 s on 16 vCPUs (AMD EPYC).", "rev-vdW-DF2 single point on a slab in our DFT code, with a search for lower electronic states, 3 runs (84 to 90 atoms): 16 to 470 s each on 16 vCPUs (AMD EPYC, Intel Xeon).", "r²SCAN+rVV10 single point on a slab in our DFT code, with a search for lower electronic states, 2 runs (84 to 90 atoms): 82 to 499 s each on 16 vCPUs (AMD EPYC).", "optB88-vdW single point on a slab in our DFT code, with a search for lower electronic states, 2 runs (84 to 90 atoms): 29 to 192 s each on 16 vCPUs (AMD EPYC).", "RPBE single point on a slab in our DFT code, with a search for lower electronic states, 2 runs (84 to 90 atoms): 19 to 195 s each on 16 vCPUs (AMD EPYC).", "searches for saddles and their ends with a learned potential, and not DFT (90 atoms): 34 s on one shared H100.", "rev-vdW-DF2 force constants of an adsorbate by finite differences in our DFT code (90 atoms): 835 s on 16 vCPUs (AMD EPYC)."]}